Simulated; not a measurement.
{"formula": "SrPd4Ga8", "space_group": "I4/mmm", "property": "plasma frequency and Fermi velocity", "method": {"name": "r²SCAN", "program": "The DFT code and BoltzTraP2 26.3.1", "known_error": "In our tests on 28 metals, its plasma frequencies missed the measured ones by 13% in the median and were mostly too high, most of all in the magnets Fe and FeSn, at 1.7 and 2.6 times the measured."}, "notes": ["BoltzTraP2 interpolated the bands from 236 irreducible k-points. The sums over the Fermi surface are at 300 K, without spin–orbit coupling. The plasma frequency is Drude's, unscreened. All electrons are taken to have one mean free path λ, which isn't calculated. Correlations that make electrons heavier are left out."], "values": {"plasma_frequency_eV": 4.56, "rms_fermi_velocity_1e5_m_per_s": 6.49, "resistivity_times_mean_free_path_1e-16_ohm_m2": 16.7, "lowest_plasma_frequency_eV": 3.67, "highest_plasma_frequency_eV": 4.95, "resistivity_times_mean_free_path_along_best_axis_1e-16_ohm_m2": 14.5, "resistivity_times_mean_free_path_along_worst_axis_1e-16_ohm_m2": 24.1}, "structure": {"cell": {"a": 8.871, "c": 5.52}, "sites": [["Sr", "2a", 0, 0, 0], ["Pd", "8f", 0.25, 0.25, 0.25], ["Ga", "8i", 0.353, 0, 0], ["Ga", "8j", 0.2755, 0.5, 0]], "relaxed_in": "r²SCAN", "starting_structure": "a calculated one from the Alexandria database"}, "ground_state": {"method": "r²SCAN", "program": "dft", "energy_above_hull_meV_per_atom": 77, "magnetic_order": "none"}, "notes_on_the_results": {"notes": ["The plasma frequency is 4.95 eV in the ab plane and 3.67 along c, with a root mean square of 4.56. On their own k-mesh, these sums have 0.32 states per eV and atom at the Fermi level.", "The resistivity times λ is 14.5 × 10⁻¹⁶ Ω m² in the ab plane and 24.1 along c, with a harmonic mean of 16.7."]}, "run_times": {"this_property": ["r²SCAN single point with band energies (13 atoms, 256 k-points, bands at 46 k-points): 21 s on 4 vCPUs (AMD EPYC).", "r²SCAN single point with band energies, 4 runs (13 atoms, 256 k-points): from 11 s (bands at 120 k-points) to 44 s (bands at 320 k-points) on 16 vCPUs, summing to 2.1 min.", "BoltzTraP2, band interpolation and Boltzmann transport, 3 runs (13 atoms, 6 bands): from 5 s (46 irreducible k-points) to 5 s (236 irreducible k-points) on 4 vCPUs (AMD EPYC), summing to 15 s.", "Together these used 36 vCPU-minutes."]}}